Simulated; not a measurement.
{"formula": "MnAl3", "space_group": "P4_2/mnm", "property": "magnetic ground state among collinear orders", "method": {"name": "r²SCAN", "program": "dft", "known_error": "On metals of V to Ni other than oxides and halides in our tests, it told rightly whether a magnet has a net moment or is an antiferromagnet in 82 of 96, made strong magnets' net moments 14% too large on average, and gave moments to 13 of 22 that have no magnetic order. Its competing phases and elements may have used any of our builds. Put on one zero, their energies agreed within 0.13 meV per atom in nine of ten, but about one magnetic run in fifty ended in another state."}, "notes": ["The moments are spins alone, and a site's is that within a sphere whose radius is about 0.4 of its atom's shortest bond.", "A label such as Al1 counts that element's sites, in the structure's order.", "Plain r²SCAN's moments in the antiferromagnetic metals that we tested were about right where the measured ones are large, but 1 to 2 μB too high where those are about 2 μB or less. Plain r²SCAN also gives moments, small or large, to many metals that have no magnetic order."], "caution": "Some of these results are doubtful; see the notes after them.", "values": {"magnetic_order": "antiferromagnetic", "kind_of_order_is_decided_in_this_method": true, "net_moment_μB_per_formula_unit": 0.0, "site_moments_μB": {"Mn": [1.95, -1.95], "Al1": [0.06, -0.06]}, "list_of_orders": [{"order": "the ground state's order (spins opposed in none of the Mn–Mn pairs at 2.52 Å, all at 4.74 Å and none at 4.89 Å)", "energy_meV_per_magnetic_atom": -60}, {"order": "spins opposed in none of the Mn–Mn pairs at 2.52 Å, half at 4.74 Å and none at 4.89 Å", "energy_meV_per_magnetic_atom": -23}, {"order": "spins opposed in none of the Mn–Mn pairs at 2.52 Å, half at 4.74 Å and all at 4.89 Å", "energy_meV_per_magnetic_atom": -20}, {"order": "parallel spins (1.2 μB on Mn)", "energy_meV_per_magnetic_atom": 0}, {"order": "spins opposed in all of the Mn–Mn pairs at 2.52 Å, half at 4.74 Å and none at 4.89 Å (1.3 μB on Mn)", "energy_meV_per_magnetic_atom": 165}]}, "structure": {"cell": {"a": 6.334, "c": 6.48}, "sites": [["Mn", "4f", 0.1405, 0.1405, 0], ["Al", "4c", 0, 0.5, 0], ["Al", "8j", 0.3372, 0.3372, 0.2575]], "relaxed_in": "r²SCAN", "starting_structure": "a calculated one from the Alexandria database"}, "ground_state": {"method": "r²SCAN", "program": "dft", "energy_above_hull_meV_per_atom": 90}, "notes_on_the_results": {"notes": ["By their coarse meshes of k-points, the list's energies can be several meV off.", "Another structure of this formula, one built by analogy with a form of CrAl₃, in space group I4/mmm, lies 85 meV per atom below the crystal.", "Spins are parallel out to 2.52 Å, and opposed in all of the Mn–Mn pairs at 4.74 Å and in none at 4.89 Å. The spins form alternating (001) layers, 3.2 Å apart.", "This is the lowest state found from 25 collinear starts. The list's distances and energies, per Mn, are from rougher runs with fewer k-points, on one structure close to the final one. With the two compared states relaxed and with the full k-points, this state lies 39 meV per Mn below parallel spins. The list leaves out further states, from +172 up."]}}